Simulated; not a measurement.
{"formula": "TbDyCu2O2Se2", "space_group": "P4mm", "property": "Bader charges", "method": {"name": "r²SCAN, with Bader's analysis of the density", "program": "our DFT code", "known_error": "In our tests on ten compounds of lanthanides with 4f in the core, our DFT code's charge on the lanthanide was 0.03 to 0.08 e higher than VASP's, and no other element's differed by more."}, "notes": ["A Bader charge is not an oxidation state: in a salt it's usually smaller, and in an alloy it also counts how the atoms share the space.", "Our own script averages the atoms' charges, and gives any maximum of the density on a bond between two like atoms of a non-metal or metalloid to those atoms.", "The remaining notes are on the crystal's structure and ground state.", "Tb and Dy are calculated as trivalent, with their 4f electrons held in the core, so those moments and levels are left out. Their PAW files are pslibrary's, regenerated with an added f projector that was set by agreement with VASP.", "Tb's filled 4f level can really lie above the anions' bands, and narrow the gap greatly.", "r²SCAN puts Cu's and Ag's filled d levels too high, so such a compound's gap is typically 0.6 to 1.1 eV too narrow, and can close."], "values": {"mean_charges_e": {"Tb": 2.1, "Dy": 2.11, "Cu": 0.35, "O": -1.39, "Se": -1.07}, "mean_basin_volumes_Å3": {"Tb": 14.8, "Dy": 14.4, "Cu": 13.1, "O": 12.1, "Se": 25.5}}, "structure": {"cell": {"a": 3.87, "c": 8.729}, "sites": [["Tb", "1a", 0, 0, 0], ["Dy", "1b", 0.5, 0.5, 0.2581], ["Cu", "2c", 0.5, 0, 0.6292], ["O", "2c", 0.5, 0, 0.1307], ["Se", "1a", 0, 0, 0.4479], ["Se", "1b", 0.5, 0.5, 0.8112]], "relaxed_in": "r²SCAN", "starting_structure": "a calculated one from the Open Quantum Materials Database"}, "ground_state": {"method": "r²SCAN", "program": "our DFT code", "energy_above_hull_meV_per_atom": 8, "magnetic_order_without_4f_moments": "none"}, "run_times": {"this_property": ["Our DFT code, r²SCAN single point with Bader charges (8 atoms, 294 k-points): 23 s on 4 vCPUs (Intel Xeon)."]}}